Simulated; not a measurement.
{"formula": "CsKLiBi", "space_group": "R3m", "property": "refractive index and optical absorption", "method": {"name": "r²SCAN+rVV10 by independent particles, moved to HSE06's gap, without excitons, local fields, phonons or spin–orbit coupling", "program": "dft", "known_error": "In our test on PbTe, whose gap spin–orbit coupling nearly closes, this method falsely made it a solar cell of 28% efficiency."}, "notes": ["If p, d or f levels of Bi form a band edge, spin–orbit coupling mixes them, which can shrink the spread between polarisations.", "The onsets share the error of HSE06's gap. In our tests on 56 compounds of Tl, Pb or Bi, HSE06 without spin–orbit coupling missed the measured gap by 0.5 eV on average, and was usually too wide.", "The remaining notes are on the crystal's structure and ground state.", "Without spin–orbit coupling, the gap in r²SCAN+rVV10 of a compound of Pb, Bi or Po can be far wider than the real one, as it is in PbTe and Bi₂Te₃.", "With spin–orbit coupling a gap in r²SCAN+rVV10 is usually too narrow, so it needn't be nearer the real one than the gap without."], "caution": "Some of these results are doubtful; see the notes after them.", "structure": {"cell": {"a": 5.349, "c": 20.23}, "sites": [["Cs", "3a", 0, 0, 0], ["K", "3a", 0, 0, 0.1999], ["Li", "3a", 0, 0, 0.4511], ["Bi", "3a", 0, 0, 0.7835]], "relaxed_in": "r²SCAN+rVV10", "starting_structure": "a calculated one from the Alexandria database"}, "values": {"refractive_index_at_long_wavelengths": 2.86, "electronic_permittivity": 8.16, "refractive_index_at_589_nm": 3.19, "refractive_index_at_589_nm_by_polarisation": {"across c": 3.42, "along c": 2.83}, "birefringence_at_long_wavelengths": 0.128, "birefringence_at_589_nm": 0.591, "abbe_number": null, "onset_of_direct_absorption_at_1_per_μm_eV": 0.53, "onset_above_band_gap_eV": 0.06, "onset_of_direct_absorption_at_10_per_μm_eV": 1.71, "direct_absorption_at_589_nm_per_μm": 38, "efficiency_of_an_ideal_solar_cell_0.5_μm_thick_by_direct_absorption_percent": 12.5}, "ground_state": {"method": "r²SCAN+rVV10", "program": "dft", "energy_above_hull_meV_per_atom": 98, "magnetic_order": "none"}, "notes_on_the_results": {"notes": ["Spin–orbit coupling takes much of HSE06's gap, so this spectrum, which lacks it, may be far from the real one.", "Every transition is moved up by 0.13 eV, which makes the least direct gap 0.49 eV, as in HSE06. That is also its band gap, to within 0.02 eV.", "The transition across r²SCAN+rVV10's least direct gap, at Γ, is allowed: its Kane energy 2|p|²/m is 2.45 eV, as a mean over polarisations (3.7 across c and 0.00 along c). That is summed over the 2 transitions within about 0.03 eV of the lowest.", "Some polarisation reaches 1 per μm at 0.51 eV, and at 1.20 eV all of them do, a spread of 0.70 eV. By axis, it is first reached at 0.51 eV across c and 1.20 eV along c.", "Up to 7 eV, the mean ε₂, smoothed by 0.1 eV, has peaks of 10 at 2.1 eV, 7.6 at 2.9 eV and 9.6 at 3.7 eV.", "Light of 589 nm lies above the direct gap, so the index there is the real part of a complex one, which we haven't tested and which can change fast with the wavelength. The mean index doesn't rise from 656 nm to 486, where it is 3.53 and 2.65, so it has no Abbe number.", "Sunlight (AM1.5G) offers 66.8 mA/cm² above the band gap of 0.47 eV, of which a film 500 nm thick on a mirror, with no reflection at its front, absorbs 63.7. With only the radiative loss of a perfect absorber with that gap, a film's efficiency would be 12.5%.", "Spin–orbit coupling, which is left out, leaves little or no band gap, and may move the onsets too. A solar cell's efficiency could be far from this one.", "The remaining notes are on the crystal's structure and ground state.", "Spin–orbit coupling takes the ground state's density of states at the Fermi level from 0.00 to 0.02 per eV per atom."]}, "run_times": {"this_property": ["HSE06 single point with band energies (4 atoms, 108 k-points, bands at 3 k-points): 20 s on 16 vCPUs (Intel Xeon).", "r²SCAN+rVV10 single point with independent-particle optics (4 atoms, 196 k-points, 47 bands, k·p interpolation between the k-points): 33 s on 4 vCPUs (Intel Xeon).", "r²SCAN+rVV10 single point with independent-particle optics (4 atoms, 196 k-points, 1 k-point for the optics, 7 empty bands): 31 s on 4 vCPUs (Intel Xeon).", "Together these used 9.6 vCPU-minutes."]}}